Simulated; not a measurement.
{"formula": "NaF", "space_group": "Fm-3m", "property": "the electronic and static permittivities, Born charges and optical vibrations at Γ", "method": {"name": "the dielectric response, starting from the crystal as relaxed in PBE+D3", "program": "our DFT code", "run_in": "PBE+D3", "as_run": ["Our DFT code calculated the response to a field and the vibrations at Γ by perturbation theory in PBE+D3, for the relaxed crystal."], "by_quantity": ["birefringence: PBE+D3, of the electrons alone, at long wavelengths; in size", "refractive index: PBE+D3, of the electrons alone, at long wavelengths"], "in_general": "Perturbation theory gives the electronic permittivity and, except in most magnets, the Born charges. Where it can't take the ground state's functional, another stands in. Harmonic vibrations give the ions' part. Against measurements, r²SCAN's electronic permittivity was typically 5% off (HSE06's 2%), at worst 31% high or 66% low, and the top frequency 3%. Across 120 crystals, r²SCAN's static permittivity was typically 4% off below 20, and 21% above. Our DFT code gives the electrons' response and force constants. A repeat uses VASP. Our own scripts take slopes where runs give only forces or Berry phases, impose symmetry and sum rules, find the modes, and apply Gonze and Lee's formulas."}, "notes": ["Our DFT code calculated the response to a field and the vibrations at Γ by perturbation theory in PBE+D3, for the relaxed crystal."], "structure": {"cell": {"a": 4.628}, "sites": [["Na", "4a", 0, 0, 0], ["F", "4b", 0.5, 0.5, 0.5]], "relaxed_in": "PBE+D3", "starting_structure": "a measured one from the Crystallography Open Database"}, "values": {"electronic_permittivity": 1.87, "static_permittivity": 5.0, "refractive_index": 1.369, "birefringence": 0, "lowest_optical_vibration_at_Γ_in_cm⁻¹": 250, "highest_vibration_at_Γ_without_the_longitudinal_shift_in_cm⁻¹": 250, "highest_vibration_at_Γ_with_the_longitudinal_shift_in_cm⁻¹": 409}, "notes_on_the_results": {"notes": ["Electronic permittivity ε∞, with the ions held: 1.87. Well below the gap and above the vibrations, the mean gives a refractive index of 1.369.", "Born charges in e, as means over directions: Na +1.01, F −1.01.", "Static permittivity, with the ions free and the cell held: 4.99. The ions' part comes from the vibration at 250 cm⁻¹, whose kinetic energy is 55% F and 45% Na.", "Optical vibrations at Γ, without the longitudinal shift, in cm⁻¹: 250* (×3). Those marked * are infrared-active. With the field that a long polar wave brings, the highest frequency in any direction is 409 cm⁻¹."]}, "run_times": {"this_calculation": ["Our DFT code, PBE+D3 DFPT Γ-point phonons, permittivity and Born charges with their ground state (2 atoms, 7×7×7 k-mesh): 2 s on 4 vCPUs (Intel Xeon)."]}}